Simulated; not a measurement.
{"material": "amorphous Si₀.₈Nb₀.₂O₂.₁ on GaN", "family": "amorphous insulators on GaN and silicon carbide", "design": {"channel": "GaN", "host": "Si", "guest": "Nb", "share": 0.2, "nitrogen": 0}, "what": "band alignment of amorphous Si₀.₈Nb₀.₂O₂.₁ on GaN(0001)", "method": "The line-up is the mean of 10 stacks in r²SCAN, and the insulator's edges are the median of 6 vibrating cells in dielectric-dependent PBE0. All were quenched with the learned potential PET-MAD. The channel's edges are HSE06's, with spin–orbit coupling. The code is our DFT code, but for the channel's lattice and spin–orbit shift and the permittivity, which are VASP's. The interfaces are abrupt, with no interlayer. A stack has a gap if r²SCAN gives it over 0.3 eV at its one k-point. The others are averaged in, and the barriers are unsound if they are the majority. The optical permittivity is from r²SCAN in VASP.", "check_against_measurements": {"summary": "Barriers for holes were compared with 18 photoemission values from three groups, mostly of simple oxides on GaN. A change of insulator within one group's values was 0.63 eV off, against 1.03 eV for predicting no change, but among the metal oxides alone it was hardly better than predicting no change. Barriers for electrons failed the same check (1.6 eV off, no better than no change), and oxynitrides, the interface's own dipole and the other properties are unchecked.", "properties": {"barrier for holes": {"bar": "missed, with an error in a change of 0.63 eV, where 0.5 was allowed and predicting no change gives 1.03", "least_change_taken_as_resolved": "0.65 eV"}}, "failed": {"barrier for electrons": "an error in a change of 1.63 eV, against a bar of 0.50 and 1.60 for predicting no change"}}, "known_limit": "Against 12 measured cases on GaN and SiC, ten of this method's conduction edges were within about 0.8 eV, as often high as low. MgO's was about 3 eV too low, and that of an oxide of Al and Ti 1.5 eV too high. So a change in the barrier for electrons between insulators was no better than predicting none.", "caveats": ["By our own rule, a cell is partly crystallised if its cations' strongest Bragg peak is over half a perfect crystal's. Glassy ones have 0.15 to 0.4 of it, and some lie between.", "The hybrid's gaps of these glasses can miss those of real films by about 2 eV either way. Silica's is 9.9 eV against a measured 8.9 (Afanas'ev and Stesmans, 2000), and MgO's barriers on GaN are 2.3 eV for holes and 0.1 for electrons, against a measured 1.2 and 2.8 (Supardan and colleagues, 2019)."], "against_photoemission": "This very pair wasn't compared. In the check's SiO₂ on GaN, the barrier for holes is within 0.1 eV of the median of 2 series of measurements (whose values span 1.2 eV). This design may miss by another amount.", "percent_of_stacks_with_a_gap": 80.0, "channel_gap_ev": 3.154, "values": {"electron_barrier_ev": 2.368, "hole_barrier_ev": 2.001, "insulator_gap_ev": 7.522, "density_g_cm3": 2.675, "optical_permittivity": 2.501}, "standard_errors_of_sampling": {"electron_barrier_ev": 0.282, "hole_barrier_ev": 0.29, "insulator_gap_ev": 0.162, "density_g_cm3": 0.024, "optical_permittivity": 0.014}, "partly_crystallised_but_counted_with_the_rest": {"stacks": "0 of 10", "cells_of_the_glass": "0 of 6"}, "definitions": "The barrier for holes is the channel's valence edge less the insulator's, and that for electrons is the insulator's conduction edge less the channel's. By our own rule, the glass's valence edge passes over one filled level for every 20 anions, which in oxides usually puts it 0.2 to 0.7 eV under the highest, and with nitrogen can put it further. Its conduction edge passes over up to as many empty levels that are spread over fewer than ten atoms.", "run_times": ["r²SCAN and HSE06 on the channel's crystal in our DFT code (4 atoms): 11 s on 16 vCPUs (Intel Xeon).", "melt, quench and vibrations of the glass with PET-MAD, 6 runs (124 atoms): 2,899 to 3,081 s each on 4 vCPUs (AMD EPYC).", "r²SCAN relaxation of the glass in our DFT code, 6 runs (124 atoms): 140 to 520 s each on 16 vCPUs (AMD EPYC, Intel Xeon).", "levels of the glass in our DFT code, once with HSE06 and twice with dielectric-dependent PBE0, 6 runs (124 atoms): 265 to 949 s each on 16 vCPUs (AMD EPYC, Intel Xeon).", "melt and quench of the insulator on the channel with PET-MAD, 10 runs (301 atoms): 733 to 3,755 s each on 16 vCPUs (AMD EPYC, Intel Xeon).", "r²SCAN relaxation of the stack in our DFT code, 10 runs (391 atoms): 423 to 1,255 s each on 16 vCPUs (AMD EPYC, Intel Xeon)."]}